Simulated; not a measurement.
{"series": "Loss of an alkene from X in Si(OMe)3X, in the gas", "what_changes": "the ligand X", "about": "These values are gathered from the members' own records, and the series may have further members that aren't given here. A pair of members is compared in the methods that have both. The methods disagree on it if two put it in opposite orders, each by more than any stated margin, and it's otherwise too close to tell if one is within that margin. Signs are counted likewise. A percentage is null where the mean size is within the margin. Agreement between methods doesn't show that they're right.", "quantities": [{"quantity": "the reaction's enthalpy at 298 K, in kJ/mol", "methods_and_checks": ["Single points, in Gaussian bases, on PBE0-D3(BJ) structures, with shared vibrational and spin–orbit terms. CCSD(T) is in a triple-zeta basis, with MP2's correction to quadruple zeta. A member may never have been made. The check that follows covers only the members that are marked as within it. On 16 measured enthalpies of reductive elimination (of H2, CH4, SiH4 or a halogen, mostly from groups 13 and 14), ωB97M-V is off by a mean of 11 kJ/mol (3.7%), and passes the marks that were set beforehand."], "members": [{"member": "Si(NHEt)(OMe)3 (X = NHEt, ethylamido)", "ωB97M-V": 67.3, "PBE0-D3(BJ)": 81.5, "r²SCAN-D4": 71.5, "ωB97M(2)": 68.8, "CCSD(T)": 63.2}, {"member": "Si(NHiPr)(OMe)3 (X = NHiPr, isopropylamido)", "ωB97M-V": 68.5, "PBE0-D3(BJ)": 78.5, "r²SCAN-D4": 69.7, "ωB97M(2)": 70.5, "CCSD(T)": 66.2}, {"member": "Si(NHtBu)(OMe)3 (X = NHtBu, tert-butylamido)", "ωB97M-V": 66.9, "PBE0-D3(BJ)": 71.5, "r²SCAN-D4": 64.6, "ωB97M(2)": 68.4, "CCSD(T)": 65.0}, {"member": "Si(NEtMe)(OMe)3 (X = NEtMe, ethylmethylamido)", "ωB97M-V": 78.9, "PBE0-D3(BJ)": 91.5, "r²SCAN-D4": 82.5, "ωB97M(2)": 80.5, "CCSD(T)": 75.4}, {"member": "Si(NEt2)(OMe)3 (X = NEt2, diethylamido)", "ωB97M-V": 74.1, "PBE0-D3(BJ)": 86.5, "r²SCAN-D4": 76.7, "ωB97M(2)": 75.5, "CCSD(T)": 70.8}, {"member": "Si(NiPr2)(OMe)3 (X = NiPr2, diisopropylamido)", "ωB97M-V": 64.0, "PBE0-D3(BJ)": 70.4, "r²SCAN-D4": 61.3, "ωB97M(2)": 64.3, "CCSD(T)": 60.8}, {"member": "Si(OMe)3(OEt) (X = OEt, ethoxo)", "ωB97M-V": 57.1, "PBE0-D3(BJ)": 68.6, "r²SCAN-D4": 62.0, "ωB97M(2)": 57.5, "CCSD(T)": 51.5}, {"member": "Si(OMe)3(OiPr) (X = OiPr, isopropoxo)", "ωB97M-V": 63.5, "PBE0-D3(BJ)": 70.6, "r²SCAN-D4": 65.9, "ωB97M(2)": 64.5, "CCSD(T)": 59.3}, {"member": "Si(OMe)3(OtBu) (X = OtBu, tert-butoxo)", "ωB97M-V": 64.8, "PBE0-D3(BJ)": 66.8, "r²SCAN-D4": 64.4, "ωB97M(2)": 64.8, "CCSD(T)": 60.5}, {"member": "Si(OMe)3(StBu) (X = StBu, tert-butanethiolato)", "ωB97M-V": 75.8, "PBE0-D3(BJ)": 83.1, "r²SCAN-D4": 75.9, "ωB97M(2)": 78.7, "CCSD(T)": 75.5}], "agreement": {"margin": 4.0, "all methods": {"on_each_member's_sign": {"agree": 10, "disagree": 0}, "on_each_pair's_order": {"agree": 24, "disagree": 0, "too_close_to_tell": 21}}, "PBE0-D3(BJ) against ωB97M-V": {"on_each_member's_sign": {"agree": 10, "disagree": 0}, "on_each_pair's_order": {"agree": 25, "disagree": 0, "too_close_to_tell": 20}, "mean_difference": 8.81, "mean_absolute_difference_as_percent_of_the_mean_size": 12.9, "mean_absolute_difference_in_changes_between_members_as_percent_of_their_mean_size": 61.5}, "r²SCAN-D4 against ωB97M-V": {"on_each_member's_sign": {"agree": 10, "disagree": 0}, "on_each_pair's_order": {"agree": 25, "disagree": 0, "too_close_to_tell": 20}, "mean_difference": 1.36, "mean_absolute_difference_as_percent_of_the_mean_size": 3.6, "mean_absolute_difference_in_changes_between_members_as_percent_of_their_mean_size": 41.4}, "ωB97M(2) against ωB97M-V": {"on_each_member's_sign": {"agree": 10, "disagree": 0}, "on_each_pair's_order": {"agree": 30, "disagree": 0, "too_close_to_tell": 15}, "mean_difference": 1.26, "mean_absolute_difference_as_percent_of_the_mean_size": 1.9, "mean_absolute_difference_in_changes_between_members_as_percent_of_their_mean_size": 13.2}, "CCSD(T) against ωB97M-V": {"on_each_member's_sign": {"agree": 10, "disagree": 0}, "on_each_pair's_order": {"agree": 30, "disagree": 0, "too_close_to_tell": 15}, "mean_difference": -3.27, "mean_absolute_difference_as_percent_of_the_mean_size": 4.8, "mean_absolute_difference_in_changes_between_members_as_percent_of_their_mean_size": 22.3}}}, {"quantity": "the saddle point's enthalpy over the separate reactants at 298 K, in kJ/mol", "methods_and_checks": ["Single points, in Gaussian bases, on PBE0-D3(BJ) structures, with shared vibrational and spin–orbit terms. CCSD(T) is in a triple-zeta basis, with MP2's correction to quadruple zeta. A member may never have been made. The check that follows covers only the members that are marked as within it. A check on 9 measured activation energies (of β-hydride elimination from alkyls of B, Al and Ga, and of the decay of SiH4, Si2H6 and GeH4) missed its marks, as only 5 gave a saddle in PBE0. With ωB97M-V added for such saddles, 9 of the same cases give one, and ωB97M-V is off by a mean of 10 kJ/mol (6.3%), and most on Si2H6, whose saddle lies under its products. Its changes between like molecules are 83% off, and too few are clear for a verdict."], "members": [{"member": "Si(NHEt)(OMe)3 (X = NHEt, ethylamido)", "ωB97M-V": 296.3, "PBE0-D3(BJ)": 290.8, "r²SCAN-D4": 287.3, "ωB97M(2)": 299.2, "CCSD(T)": 298.1}, {"member": "Si(NHiPr)(OMe)3 (X = NHiPr, isopropylamido)", "ωB97M-V": 298.1, "PBE0-D3(BJ)": 292.7, "r²SCAN-D4": 288.9, "ωB97M(2)": 301.4, "CCSD(T)": 300.4}, {"member": "Si(NHtBu)(OMe)3 (X = NHtBu, tert-butylamido)", "ωB97M-V": 297.5, "PBE0-D3(BJ)": 284.6, "r²SCAN-D4": 265.9, "ωB97M(2)": 301.3, "CCSD(T)": 302.6}, {"member": "Si(NEtMe)(OMe)3 (X = NEtMe, ethylmethylamido)", "ωB97M-V": 286.1, "PBE0-D3(BJ)": 282.4, "r²SCAN-D4": 277.0, "ωB97M(2)": 287.4, "CCSD(T)": 286.3}, {"member": "Si(NEt2)(OMe)3 (X = NEt2, diethylamido)", "ωB97M-V": 285.0, "PBE0-D3(BJ)": 281.6, "r²SCAN-D4": 276.3, "ωB97M(2)": 287.0, "CCSD(T)": 286.3}, {"member": "Si(NiPr2)(OMe)3 (X = NiPr2, diisopropylamido)", "ωB97M-V": 290.3, "PBE0-D3(BJ)": 285.7, "r²SCAN-D4": 279.3, "ωB97M(2)": 292.0, "CCSD(T)": 291.0}, {"member": "Si(OMe)3(OEt) (X = OEt, ethoxo)", "ωB97M-V": 259.9, "PBE0-D3(BJ)": 256.8, "r²SCAN-D4": 242.0, "ωB97M(2)": 261.5, "CCSD(T)": 265.3}, {"member": "Si(OMe)3(OiPr) (X = OiPr, isopropoxo)", "ωB97M-V": 246.6, "PBE0-D3(BJ)": 241.5, "r²SCAN-D4": 226.6, "ωB97M(2)": 249.4, "CCSD(T)": 254.6}, {"member": "Si(OMe)3(OtBu) (X = OtBu, tert-butoxo)", "ωB97M-V": 226.6, "PBE0-D3(BJ)": 220.1, "r²SCAN-D4": 204.9, "ωB97M(2)": 230.3, "CCSD(T)": 237.2}, {"member": "Si(OMe)3(StBu) (X = StBu, tert-butanethiolato)", "ωB97M-V": 206.2, "PBE0-D3(BJ)": 195.5, "r²SCAN-D4": 178.0, "ωB97M(2)": 215.4, "CCSD(T)": 220.5}], "agreement": {"margin": 4.0, "all methods": {"on_each_member's_sign": {"agree": 10, "disagree": 0}, "on_each_pair's_order": {"agree": 36, "disagree": 4, "too_close_to_tell": 5}}, "PBE0-D3(BJ) against ωB97M-V": {"on_each_member's_sign": {"agree": 10, "disagree": 0}, "on_each_pair's_order": {"agree": 37, "disagree": 0, "too_close_to_tell": 8}, "mean_difference": -6.09, "mean_absolute_difference_as_percent_of_the_mean_size": 2.3, "mean_absolute_difference_in_changes_between_members_as_percent_of_their_mean_size": 9.4}, "r²SCAN-D4 against ωB97M-V": {"on_each_member's_sign": {"agree": 10, "disagree": 0}, "on_each_pair's_order": {"agree": 36, "disagree": 3, "too_close_to_tell": 6}, "mean_difference": -16.6, "mean_absolute_difference_as_percent_of_the_mean_size": 6.2, "mean_absolute_difference_in_changes_between_members_as_percent_of_their_mean_size": 26.6}, "ωB97M(2) against ωB97M-V": {"on_each_member's_sign": {"agree": 10, "disagree": 0}, "on_each_pair's_order": {"agree": 41, "disagree": 0, "too_close_to_tell": 4}, "mean_difference": 3.23, "mean_absolute_difference_as_percent_of_the_mean_size": 1.2, "mean_absolute_difference_in_changes_between_members_as_percent_of_their_mean_size": 6.0}, "CCSD(T) against ωB97M-V": {"on_each_member's_sign": {"agree": 10, "disagree": 0}, "on_each_pair's_order": {"agree": 41, "disagree": 0, "too_close_to_tell": 4}, "mean_difference": 4.97, "mean_absolute_difference_as_percent_of_the_mean_size": 1.8, "mean_absolute_difference_in_changes_between_members_as_percent_of_their_mean_size": 14.6}}}]}